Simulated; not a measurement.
{"formula": "MgBeSn2P4", "space_group": "I-4", "property": "surface energy and band edges", "of": {"face": "(0 0 1)", "terminations": ["2 P, with BeSn at 1.31 Å beneath it as cut", "MgSn, with 2 P at 1.53 Å beneath it as cut"]}, "method": {"name": "r²SCAN on a slab", "program": "dft"}, "notes": ["The cut breaks 6.3 Mg–P (2.51 Å) and 6.3 Sn–P (2.51 Å) bonds per nm², for the two new faces together.", "The slab's two sides differ, so its energy and stress are their means, and any pair of numbers is in the order of the terminations.", "The slab is bare and stoichiometric. A learned potential (PET-OMat) chose its cut.", "The values leave out spin–orbit coupling.", "The remaining notes are on the crystal's structure and ground state.", "The gap in r²SCAN is typically 20 to 30% too narrow, by our tests."], "caution": "Some of these results are doubtful; see the notes after them.", "values": {"mean_surface_energy_J_per_m2": null, "ionisation_energy_eV": null, "electron_affinity_eV": null}, "structure": {"cell": {"a": 5.613, "c": 11.34}, "sites": [["Mg", "2a", 0, 0, 0], ["Be", "2c", 0, 0.5, 0.25], ["Sn", "2b", 0, 0, 0.5], ["Sn", "2d", 0, 0.5, 0.75], ["P", "8g", 0.2251, 0.2739, 0.1346]], "relaxed_in": "r²SCAN", "starting_structure": "a calculated one from the Open Quantum Materials Database", "slab": {"atoms": 64, "thickness_A": 22.7, "surface_cell": {"a": 5.61, "b": 11.23, "gamma": 90.0}}}, "ground_state": {"method": "r²SCAN", "program": "dft", "energy_above_hull_meV_per_atom": 30, "magnetic_order": "none"}, "notes_on_the_results": {"notes": ["As cut, the slab has an electric field inside, from a polar cut or from charge that passes between its sides, and it wasn't relaxed. Another termination of this face needn't have one. Such a field tilts a slab's levels, and makes its energy depend on its thickness. So its figures are unreliable, and none is given as a value."], "on_the_method": {"known_error": "None applies, since it gives no value."}}, "run_times": {"this_property": ["The learned potential PET-OMat, first guess at the structure, which DFT may not use (8 atoms): 7 s on 4 vCPUs (Intel Xeon).", "The learned potential PET-OMat, screening and relaxations of candidate slabs, 5 runs (at most 128 atoms): from 52 s (1 face) to 5.1 min (14 faces) on 16 vCPUs, summing to 9.7 min.", "r²SCAN single point, 23 runs: from 15 s (40 atoms, 9 k-points, cell with vacuum) to 3.1 min (64 atoms, 48 k-points, cell with vacuum) on 16 vCPUs (Intel Xeon), summing to 28 min.", "r²SCAN single point, 4 runs: from 13 s (8 atoms, 72 k-points) to 25 s (16 atoms, 40 k-points) on 4 vCPUs (Intel Xeon), summing to 76 s.", "r²SCAN single point, 4 runs: from 10 s (8 atoms, 63 k-points) to 71 s (8 atoms, 1,040 k-points) on 4 vCPUs, summing to 2.4 min.", "r²SCAN relaxation in a fixed cell (24 atoms, 9 k-points, cell with vacuum, 6 steps): 82 s on 4 vCPUs (Intel Xeon Platinum 8488C).", "r²SCAN relaxation in a fixed cell, 7 runs (cell with vacuum): from 39 s (40 atoms, 9 k-points, 7 steps) to 3.4 min (48 atoms, 24 k-points, 7 steps) on 16 vCPUs, summing to 13 min.", "r²SCAN single point with band energies (40 atoms, 9 k-points, bands at 20 k-points, cell with vacuum): 27 s on 16 vCPUs (Intel Xeon).", "r²SCAN single point with band energies, 2 runs (8 atoms, bands at 1 k-point): 9 s (75 k-points) and 9 s (4×4×4 k-mesh) on 4 vCPUs (Intel Xeon).", "HSE06 single point with band energies (8 atoms, 75 k-points, bands at 3 k-points): 16 s on 16 vCPUs (AMD EPYC).", "HSE06 single point, 3 runs (cell with vacuum): from 23 s (24 atoms, 4 k-points) to 2.8 min (48 atoms, 6 k-points) on 16 vCPUs (Intel Xeon), summing to 4.4 min.", "Together these used 15 vCPU-hours.", "These runs were for 7 cuts of its faces together."]}}